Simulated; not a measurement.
{"formula": "BaIr", "space_group": "R-3m", "property": "magnetic moments under pressure", "method": {"name": "r²SCAN+rVV10, from cells of slightly less and more volume with the shape and atoms relaxed, at 0 K", "program": "dft", "known_error": "In our tests of r²SCAN on three strongly magnetic metals, the net moment's fall with pressure was within 12% of the measured one in two of them, but three times too small in YFe₂, and in 29 crystals whose d ln m/d ln V was 1 or more, another meta-GGA found no magnetic order in half, and typically differed by a factor of two in the rest."}, "notes": ["Its molecules, chains or layers are only weakly bound to one another, so the modulus, and any slope per GPa, is rough.", "The values leave out spin–orbit coupling.", "The remaining notes are on the crystal's structure and ground state.", "The magnetic orders were compared without spin–orbit coupling, which is strong on Ir, and can change which is lowest.", "r²SCAN+rVV10 can give a metal moments that are too large, or that the real one lacks, and can choose the wrong order."], "caution": "Some of these results are doubtful; see the notes after them.", "structure": {"cell": {"a": 4.372, "c": 25.772}, "sites": [["Ba", "6c", 0, 0, 0.0824], ["Ir", "6c", 0, 0, 0.3332]], "relaxed_in": "r²SCAN+rVV10", "starting_structure": "a calculated one from the Alexandria database"}, "values": {"log_moment_slope_with_log_volume": -0.51, "hydrostatic_bulk_modulus_GPa": 19.6}, "ground_state": {"method": "r²SCAN+rVV10", "program": "dft", "energy_above_hull_meV_per_atom": 37, "magnetic_order": "ferromagnetic"}, "notes_on_the_results": {"notes": ["With 2% less and more volume (steps of 0.02 in ln V), and the shape and atoms relaxed, in the same magnetic order, the pressure changes by +0.41 and −0.37 GPa, which is a bulk modulus of 19.6 GPa. Each 1% of volume changes a by 0.11% and c by 0.78%.", "The integral of the spin density's size, which is 0.47 μB per atom, changes by +0.84% when squeezed and by −1.20% when stretched, so d ln m/d ln V is −0.51. The net moment changes by +0.010 and −0.013 μB per formula unit.", "Its elastic constants didn't settle whether the structure is mechanically stable, and these results are for it with its symmetry kept.", "The remaining notes are on the crystal's structure and ground state.", "Another structure of this formula, one built by analogy with a form of BaPt, in space group P6_3/mmc, lies 16 meV per atom below the crystal."]}, "run_times": {"this_property": ["r²SCAN+rVV10 relaxation in a fixed cell, 5 runs (4 atoms, 1,728 k-points, spin-polarised): from 18 s (1 step) to 33 s (2 steps) on 16 vCPUs, summing to 2.3 min."]}}